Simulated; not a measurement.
{"defect": "interstitial Zn", "place": "0.5 Å into the amorphous HfO₂ from interface 2, amorphous InGaZn₄O₇ over amorphous HfO₂", "stack": "amorphous HfO₂ on amorphous InGaZn₄O₇", "series": ["interstitial Zn in a stack of amorphous HfO₂ on amorphous InGaZn₄O₇, by its depth at interface 2, amorphous InGaZn₄O₇ over amorphous HfO₂"], "model": "The clean cell has 263 atoms and is 11.0 × 11.0 Å in the plane. It repeats 14 Å of amorphous InGaZn₄O₇ and 12 Å of amorphous HfO₂, with no vacuum. The periodic stack has 14 Å of amorphous InGaZn₄O₇ and 12 Å of amorphous HfO₂, with two abrupt interfaces and no hydrogen. Both glasses were melted and quenched together, with walls to keep their cations from mixing, on the learned potential NEP89, and then annealed on the learned potential PET-MAD, while a restraint kept the layers from polarising along the normal. This one was chosen from 10 that r²SCAN relaxed, by their energies, gaps, built-in fields and odd coordinations. r²SCAN aged it by keeping whichever of 560 local disturbances lowered it, and relaxed its atoms and its period at a fixed area. It is one model of many possible local structures.", "method": "Plane-wave PAW DFT in our DFT code, with waves that fade out about a cutoff of 510 eV and end at 561, the one k-point (¼, ¼, ¼) and 0.01 eV of Gaussian smearing. The meta-GGA r²SCAN and the screened hybrid HSE06 each relaxed all the atoms, at a fixed lattice. The learned potential PET-MAD, which knows no charge, relaxed 84 starts near this site and proposed 24 forms. Rough neutral single points, and then the relaxed states' orbitals, suggested which charges could be stable with the Fermi level between about -0.2 and 4.1 eV on HSE06's scale below. No charge past ±4 was tried, nor past ±2 in a cell that differs from the clean one only by an O atom or an added H. r²SCAN relaxed the likeliest forms, and some that were built by rule, with the charge +2, +1 or 0. In each charge that it held, it also relaxed any new form among the lowest two that another learned potential found from those forms and 32 or more distortions. That search had two rounds, whose starts and forms are counted together, repeats included. The second had more and other distortions, and handed up to twice as many forms to r²SCAN. HSE06 relaxed the lowest of them and further starts, with the charge +2 or +1. Each charge's lowest state was then solved again, in every functional, with a free spin and a search for lower electronic states. A charge counts only if it stays at the defect. Its periodic images are removed by this study's own solution of Komsa and Pasquarello's model, with a Gaussian charge and a fitted dipole between layers of calculated permittivity, lined up at the far atoms. As a check, HSE06 relaxed each state again in a cell of twice the area, without that search. A layer's band edges are calculated apart, in the same functional on a k-mesh, and lined up by the potential at its inner atoms. They are the bulk material's, and lack a thin layer's confinement, though a monolayer's are those of the lone sheet. A crystal's have r²SCAN's shift from spin–orbit coupling, which nothing else has, and a glass's lie in the tails of its bands. No energy has vibrations or temperature.", "known_errors": "Against 10 measured levels of dangling bonds at Si and SiC under SiO₂, HSE06 was 0.58 eV off on average (28% of the gap). That failed our check, as it did no better between like cases than predicting no change. On Si its +1/0 levels were on average 0.31 eV too low (28%), and its 0/−1 levels 0.13 eV too high (12%). On SiC those of a C adatom over a second-layer C, which may not be the measured centre, were 2.01 eV too high (62%). Against 46 measured levels of main-group defects in bulk crystals, placed in the middle of such stacks' channels, HSE06 gave a value for 43, and was 0.13 eV off on average (7% of the gap). That missed our marks, but beat predicting no change between like cases. Against 24 measured levels of transition metals placed likewise, HSE06 was 0.18 eV off on average (13% of the gap). That passed our check. Against 9 measured levels in insulators, which are less surely assigned, HSE06 gave a value for 7, and was 0.54 eV off on average (8% of the insulator's calculated gap), mostly too low. That missed our marks, but beat predicting no change between like cases. Against 36 measured valence offsets at insulators, HSE06 was 0.73 eV off on average (36% of their size), mostly too low. That missed our marks, but beat predicting no change between like cases. HSE06's isotropic hyperfine couplings were a median of 22% from 9 measured ones. That missed our marks, but beat predicting no change between like cases. A 4×4 k-mesh moved r²SCAN's formation energies of seven defects by up to 0.03 eV (about 1%) in a stack on Si that is 12 Å wide, and a Si vacancy's by 0.18 eV (about 5%) in one of 11 Å. The search for forms had one round unless the method says two, and it can miss a lower one, above all in a glass. After one round, a harder search put some charge over 0.1 eV lower in r²SCAN in 18 of 70 random defects, by 0.55 eV on average (19% of those formation energies) and up to 1.3. After two, a third round did so in 8 of 50 others, by 0.47 eV on average (23% of those formation energies) and up to 1.0. A state with fewer than two unpaired electrons had our DFT code's light search for lower electronic states, and its standard one lowered none of 180 such states. In 139 defects, VASP's r²SCAN levels on the same structures differed by 0.02 eV on average (0.8% of the first layer's HSE06 gap).", "notes": ["None of the other charges that were tried gave HSE06 a deep level in that range. This cell can't show a shallow level.", "The defect may have further levels in its own layer's wider gap, since a charge whose orbital lies in the bands of amorphous InGaZn₄O₇ can't be kept on it here."], "conventions": "Edges, levels and orbitals count from each functional's own valence edge of amorphous InGaZn₄O₇, where that layer comes nearest to the defect. A formation energy has the Fermi level there, and exchanges atoms with hcp Zn. A solid element has its r²SCAN structure, a dense k-mesh, and no spin unless it's Cr, Mn, Fe, Co or Ni. A hybrid's energy for a metal is a doubtful zero, as the program often warned there of an unstable state, and its search lowered Co and Ni by 0.1 to 0.3 eV an atom. Atoms keep their numbers in the clean stack. The near atoms' places count from the defect's centre, with z across the layers. Each is at its periodic image nearest that, so a bond may cross the cell's edge. An IAO charge is an atom's charge in our DFT code's intrinsic atomic orbitals.", "band_edges_eV": {"HSE06": {"amorphous InGaZn₄O₇": {"valence": 0.0, "conduction": 2.47}, "amorphous HfO₂": {"valence": 0.0, "conduction": 5.55}}, "HISS": {"amorphous InGaZn₄O₇": {"valence": 0.0, "conduction": 3.4}, "amorphous HfO₂": {"valence": -0.03, "conduction": 6.32}}, "TASK": {"amorphous InGaZn₄O₇": {"valence": 0.0, "conduction": 2.25}, "amorphous HfO₂": {"valence": -0.19, "conduction": 5.13}}, "r²SCAN": {"amorphous InGaZn₄O₇": {"valence": 0.0, "conduction": 1.32}, "amorphous HfO₂": {"valence": -0.12, "conduction": 4.33}}}, "lowest held charges as the Fermi level rises through the gap of amorphous InGaZn₄O₇": {"HSE06": ["+2"], "HISS": ["+2"], "TASK": ["+2"], "r²SCAN": ["+2"]}, "charge_states": [{"charge": "+2", "formation_energy_eV": {"HSE06": -5.95, "HISS": -7.11, "r²SCAN": -4.32}, "in_HSE06": {"net_spin_moment_mu_B": 0, "atoms": [{"atom": "Zn264", "bonds_angstrom": {"O255": 1.966, "O108": 2.024, "O242": 2.054, "O257": 2.112, "O263": 2.267}, "iao_charge": 1.52}, {"atom": "Zn45", "bonds_angstrom": {"O198": 1.885, "O257": 1.993, "O222": 2.098, "O249": 2.102}, "bond_angles_degrees": [91.7, 105.1, 110.6, 114.1, 115.9, 116.9], "iao_charge": 1.46, "iao_charge_in_the_clean_stack": 1.5}, {"atom": "O242", "bonds_angstrom": {"Zn264": 2.054, "Hf179": 2.063, "In17": 2.181, "Hf147": 2.251}, "bond_angles_degrees": [89.5, 99.6, 103.1, 105.7, 121.3, 128.6], "iao_charge": -0.9, "iao_charge_in_the_clean_stack": -0.9}, {"atom": "Zn60", "bonds_angstrom": {"O208": 1.87, "O252": 1.896, "O74": 2.121}, "bond_angles_degrees": [99.9, 106.0, 150.1], "iao_charge": 1.47, "iao_charge_in_the_clean_stack": 1.48}, {"atom": "O222", "bonds_angstrom": {"Ga5": 1.903, "Zn65": 1.979, "Zn45": 2.098}, "bond_angles_degrees": [98.0, 111.0, 128.2], "iao_charge": -1.17, "iao_charge_in_the_clean_stack": -1.16}, {"atom": "O223", "bonds_angstrom": {"Zn41": 1.891, "Zn58": 1.991, "In13": 2.112}, "bond_angles_degrees": [98.5, 104.4, 131.0], "iao_charge": -1.22, "iao_charge_in_the_clean_stack": -1.25}], "new_bonds_angstrom": {"Zn45–O222": 2.1, "Zn60–O74": 2.12, "O108–Zn264": 2.02, "O242–Zn264": 2.05, "O255–Zn264": 1.97, "O257–Zn264": 2.11, "O263–Zn264": 2.27}, "broken_bonds_angstrom": {"Zn45–O242": 2.97, "Zn60–O222": 2.82, "Zn60–O223": 2.66}, "largest_move_of_a_host_atom_angstrom": {"within 5 Å": 1.02, "beyond": 0.5}, "included_correction_for_periodic_images_eV": 0.11, "near_atoms_angstrom": {"Zn264": [0.0, 0.0, 0.0], "O255": [-0.29, 1.74, -0.88], "O108": [0.82, -1.43, -1.17], "O242": [1.94, 0.68, 0.0], "O257": [-0.06, -1.55, 1.43], "O263": [-2.26, 0.01, 0.2], "Hf151": [-2.15, 1.29, -1.51], "O211": [-1.5, -0.35, -2.53], "In18": [-1.87, -0.76, 2.23], "Zn45": [1.44, -0.83, 2.52], "O249": [1.06, 1.23, 2.67], "Hf183": [0.06, -3.21, -0.45], "Hf179": [3.04, -0.8, -0.93], "Hf147": [1.78, 2.27, -1.58], "O224": [1.06, 0.95, -3.09], "Hf146": [0.12, -1.39, -3.23], "O126": [-1.98, 1.21, 2.84], "In17": [2.61, 2.18, 1.43], "O198": [3.19, -1.25, 1.94], "Zn41": [0.35, -3.5, 2.69], "O222": [0.77, -1.84, 4.23], "Zn58": [-2.46, -4.15, 1.64], "O252": [-2.77, -1.25, 4.19], "O223": [-1.37, -4.01, 3.3], "Zn65": [0.41, -0.25, 5.36], "Zn60": [-1.76, -2.36, 5.35], "Ga5": [1.67, -3.19, 5.22], "O74": [-0.91, -0.88, 6.62], "In13": [-0.78, -5.48, 4.7], "O208": [-1.52, -3.99, 6.23]}}, "change of HSE06's formation energy in a cell of twice the area, eV": 0.06}], "charges_tried_and_not_held": {"HSE06": {"+1": "an electron lay in the stack's own empty states, wholly or in part"}, "r²SCAN": {"+1": "an electron lay in the stack's own empty states, wholly or in part", "0": "an electron lay in the stack's own empty states, wholly or in part"}}, "agreement_of_the_functionals": {"formation_energies_of_one_sign": "1 of 1"}, "run_times": ["r²SCAN relaxation in our DFT code, 9 runs (263 to 264 atoms): 108 to 705 s each on 16 vCPUs (AMD EPYC, Intel Xeon).", "search of the defect's forms with the learned potential PET-MAD, 2 runs (264 atoms): 310 to 322 s each on 16 vCPUs (Intel Xeon).", "r²SCAN single point with a search for lower states in our DFT code, 2 runs (263 to 264 atoms): 173 to 597 s each on 32 vCPUs (AMD EPYC, Intel Xeon).", "r²SCAN rough single points on the proposed forms in our DFT code, 3 runs (264 atoms): 192 to 282 s each on 16 vCPUs (Intel Xeon, Intel Xeon 6975P-C).", "relaxations with a learned potential, and not DFT, 2 runs (264 atoms): 6 to 13 s each on one shared H100.", "HSE06 relaxation in our DFT code, 2 runs (263 to 526 atoms): 42 to 44 s each on one H200.", "HSE06 single point with a search for lower states in our DFT code (263 atoms): 1,211 s on 32 vCPUs (AMD EPYC).", "HSE06 relaxation in our DFT code, 3 runs (264 to 527 atoms): 29 to 87 s each on one H100.", "HSE06 single point with a search for lower states in our DFT code (264 atoms): 62 s on one H100.", "HISS single point with a search for lower states in our DFT code (264 atoms): 81 s on one H100.", "HISS single point with a search for lower states in our DFT code (263 atoms): 1,617 s on 32 vCPUs (AMD EPYC).", "TASK single point with a search for lower states in our DFT code (264 atoms): 19 s on one H100.", "TASK single point with a search for lower states in our DFT code (263 atoms): 174 s on 32 vCPUs (AMD EPYC).", "r²SCAN relaxation in our DFT code (263 atoms): 18 s on one H100."]}